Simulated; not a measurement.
{"formula": "La2Ir3PtAl4", "space_group": "P-4m2", "property": "Bader charges", "method": {"name": "r²SCAN, with Bader's analysis of the density", "program": "our DFT code", "known_error": "In our tests on over 100 crystals, our DFT code's and VASP's mean charges of an element differed by 0.01 e in the median, and by about 0.3 e at most, in perchlorates, where our DFT code's match a calculation with all the electrons."}, "notes": ["Sites are numbered by element in the order of the structure's list, and are given only where an element's atoms differ by 0.05 e or more.", "A Bader charge is not an oxidation state: in a salt it's usually smaller, and in an alloy it also counts how the atoms share the space.", "Our own script averages the atoms' charges, and gives any maximum of the density on a bond between two like atoms of a non-metal or metalloid to those atoms.", "Electrons between the atoms, as in an electride, count as an atom's unless the density has a maximum there.", "The values leave out spin–orbit coupling."], "values": {"mean_charges_e": {"La": 1.62, "Ir": -2.89, "Pt": -1.99, "Al": 1.86}, "charges_of_unlike_sites_e": {"Ir1": -2.07, "Ir2": -3.3, "Al1": 1.82, "Al2": 1.82, "Al3": 1.9}, "mean_basin_volumes_Å3": {"La": 20.6, "Ir": 31.7, "Pt": 25.9, "Al": 6.9}}, "structure": {"cell": {"a": 4.24, "c": 10.544}, "sites": [["La", "2g", 0, 0.5, 0.2487], ["Ir", "1a", 0, 0, 0], ["Ir", "2g", 0, 0.5, 0.6339], ["Pt", "1b", 0.5, 0.5, 0], ["Al", "1c", 0.5, 0.5, 0.5], ["Al", "1d", 0, 0, 0.5], ["Al", "2g", 0, 0.5, 0.8769]], "relaxed_in": "r²SCAN", "starting_structure": "a calculated one from the Alexandria database"}, "ground_state": {"method": "r²SCAN", "program": "our DFT code", "energy_above_hull_meV_per_atom": 33, "magnetic_order": "none"}, "run_times": {"this_property": ["Our DFT code, r²SCAN single point with Bader charges (10 atoms, 486 k-points): 32 s on 4 vCPUs (AMD EPYC)."]}}